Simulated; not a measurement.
{"formula": "LiGeBO4", "space_group": "I-4", "property": "point defect", "of": {"defect": "Mn on Li's site"}, "method": {"name": "DD-RSH-CAM supercell at one k-point, with the atoms held where r²SCAN left them after a search in PBEsol, and corrected for its size", "program": "VASP 6.6.1, with our DFT code for the band gap and the permittivities, and pydefect 0.10.1 for the correction", "known_error": "Only four levels of V to Ni in semiconductors were checked, which were 0.5 eV from measured ones on average and up to 1.2."}, "notes": ["Charges from +4 to −4 were calculated, in a supercell of 91 atoms whose images lie 10.1 Å apart. There, at one mean-value k-point, away from Γ, VASP relaxed 54 defect structures with PBEsol, and then, with r²SCAN, the best at each charge that the defect held. A relaxation stops, often at its first step in the second functional, once it is predicted to gain under 4 meV more in the first or 8 meV in the second, and that gain is counted. One that runs out of steps may have up to 50 meV left. The size correction (after Kumagai and Oba) uses a static permittivity of 6.0 to 6.9 by axis.", "Only the nearest neighbours are listed, so longer bonds may be left out.", "The remaining notes are on the crystal's structure and ground state.", "The gap in r²SCAN is typically 20 to 30% too narrow, by our tests."], "caution": "Some of these results are doubtful; see the notes after them.", "values": {"host_band_gap_eV": 9.27, "stable_charges": null, "transition_levels": [{"charges": "+4/+2", "above_valence_band_eV": 0.03, "below_conduction_band_eV": 9.24}, {"charges": "+2/+1", "above_valence_band_eV": 1.8, "below_conduction_band_eV": 7.46}, {"charges": "+1/-1", "above_valence_band_eV": 7.1, "below_conduction_band_eV": 2.17}, {"charges": "-1/-3", "above_valence_band_eV": null, "below_conduction_band_eV": null}]}, "structure": {"cell": {"a": 4.496, "c": 6.909}, "sites": [["Li", "2a", 0, 0, 0], ["Ge", "2b", 0, 0, 0.5], ["B", "2c", 0, 0.5, 0.25], ["O", "8g", 0.1706, 0.287, 0.3679]], "relaxed_in": "r²SCAN", "starting_structure": "a measured one from the Crystallography Open Database"}, "ground_state": {"method": "r²SCAN", "program": "our DFT code", "energy_above_hull_meV_per_atom": 0, "magnetic_order": "none"}, "notes_on_the_results": {"notes": ["VASP then ran DD-RSH-CAM on ten of the defect's structures and on the perfect cell, with the atoms held. Those are the states that were stable in r²SCAN or might become so, with any other spin that lay lowest in PBEsol but that neither of the two could hold, and the hybrid hasn't tested any other charge. The valence-band top is the perfect cell's highest level, moved by r²SCAN's step from its k-point to the true top, and the gap of 9.3 eV is DD-RSH-CAM's by our DFT code. DD-RSH-CAM's share of exact exchange falls from 100% at short range to 35% at long range, which is the inverse of the crystal's electronic permittivity, and is half way between at 0.3 Å.", "The study in r²SCAN has these doubts. At a charge of −3 the last two electrons are bound hardly more deeply, if at all, than a pair that the perfect crystal holds by itself. So they may well be the host's, and that charge isn't counted. Whether a charge more negative than −1 is stable isn't known, since that turns on an energy that this method can't give. The hybrid ran only on its structures, so a level beside a charge of −3 isn't settled here either.", "As the Fermi level rises through the gap, the defect's charge seems to go from +4 to +2, then +1, then −1, then −3. (+4/+2) lies 0.03 eV above the valence-band top and 9.24 eV below the conduction-band bottom. It takes more than one electron at once (negative U), and there the charge +3 lies 0.48 eV higher. (+2/+1) lies 1.80 eV above the valence-band top and 7.46 eV below the conduction-band bottom. (+1/−1) lies 7.10 eV above the valence-band top and 2.17 eV below the conduction-band bottom. It takes more than one electron at once (negative U), and there the charge 0 lies 0.83 eV higher. (−1/−3) isn't settled, and came out 8.08 eV above the valence-band top and 1.19 eV below the conduction-band bottom. It takes more than one electron at once (negative U), and there the charge −2 lies 1.03 eV higher.", "At a charge of +4, with four unpaired electrons and 69% of the atoms' spin on one Mn, it has 6 O at 1.87 to 2.07 Å, where Li had 4 O at 1.99 Å, and lies 0.5 Å off the site. At a charge of +2, with four unpaired electrons and 97% of the atoms' spin on one Mn, it has 4 O at 1.88 to 2.01 Å, where Li had 4 O at 1.99 Å, and lies 0.4 Å off the site. At a charge of +1, with five unpaired electrons and 97% of the atoms' spin on one Mn, it has 4 O at 2.03 Å, where Li had 4 O at 1.99 Å. At a charge of −1, with five unpaired electrons and 97% of the atoms' spin on one Mn, it has 4 O at 1.99 to 2.26 Å, where Li had 4 O at 1.99 Å, and lies 0.4 Å off the site, and one O atom has moved 1.1 Å off its site. At a charge of −3, with five unpaired electrons and 96% of the atoms' spin on one Mn, it has 4 O at 2.00 to 2.27 Å, where Li had 4 O at 1.99 Å, and lies 0.4 Å off the site, and 2 O atoms have moved 1.1 Å off their sites.", "At a charge of +4, DD-RSH-CAM leaves a force of 3.8 eV/Å, net of any in the perfect cell, on an atom, so that state might gain up to some tenths of an eV by relaxing.", "At a charge of +4 and −4 at least one starting structure didn't settle, or rearranged the whole cell, and is left out. Where Mn has a partly filled d or f shell, its levels are less sure, since its structures and spins come from semilocal functionals, and a hybrid too can misplace such a shell. That near the valence-band top, and at so high a charge, (+4/+2) may not lie in the gap at all, given the error of the correction for the cell's size.", "In the study in r²SCAN, the last hole at a charge of +4 is bound hardly more deeply, if at all, than one that traps itself in the perfect crystal, which gains 1.03 eV with its self-interaction avoided. So it may belong or pass to the host, and that charge may not be stable. In our tests on nine oxides of Zn, Cd or main-group metals, DD-RSH-CAM's gap was always wider than the measured one, by 0.7 eV on average. So this gap may be too wide, and levels may lie nearer one edge or both than is given."]}, "run_times": {"this_property": ["Our DFT code, r²SCAN DFPT permittivity and Born charges with their ground state (7 atoms, 5×5×5 k-mesh, further k-points of its own for the field's response): 9 s on 4 vCPUs (AMD EPYC).", "Our DFT code, RPA@r²SCAN dielectric matrix at one q-point with its ground state (7 atoms, 2×2×2 k-mesh, 627 empty bands, 150 eV screening cutoff): 9 s on 4 vCPUs (Intel Xeon).", "Our DFT code, DD-RSH-CAM single point (7 atoms, 75 k-points): 11 s on 16 vCPUs (Intel Xeon).", "Our DFT code, DD-RSH-CAM's screened stand-in single point with band energies (7 atoms, 75 k-points, bands at 3 k-points): 12 s on 16 vCPUs (AMD EPYC).", "Our DFT code, r²SCAN single point (7 atoms, 5×5×5 k-mesh): 3 s on 4 vCPUs (AMD EPYC 9R45).", "Our DFT code, HSE06 single point with band energies (7 atoms, 75 k-points, bands at 3 k-points): 15 s on 16 vCPUs (AMD EPYC).", "Our DFT code, r²SCAN single point with band energies (7 atoms, 245 k-points, bands at 4 k-points): 6 s on 4 vCPUs (AMD EPYC).", "Our DFT code, r²SCAN DFPT Γ-point phonons, permittivity and Born charges with their ground state (7 atoms, 5×5×5 k-mesh, further k-points of its own for the field's response): 13 s on 4 vCPUs (AMD EPYC 9R45).", "pydefect, finite-size charge corrections, 65 runs: 2 to 3 s each on 4 vCPUs, summing to 2.3 min.", "Its runs, timed or not, include those on the perfect crystal, and the semilocal search for the defect's structures."]}}